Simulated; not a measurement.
{"formula": "InAs2Se6", "space_group": "C2/c", "property": "electric field gradients and quadrupole couplings", "method": {"name": "r²SCAN+rVV10", "program": "dft", "known_error": "In our tests on 74 crystals, 83 quadrupole couplings of various elements lay typically 10% from the measured ones, and within 25% four times in five, though small ones can be far off."}, "notes": ["The gradients are for atoms at rest. Vzz is the tensor's principal value of largest size. A coupling is the size of eQVzz/h, for the isotope's tabulated quadrupole moment Q (Stone, IAEA, INDC(NDS)-0833, 2021). A site's number counts its element's sites in the structure's order.", "Spin–orbit coupling is left out, which can move the gradients at and beside In. In our tests it moved some heavy elements' by next to nothing, and Bi's in Bi₂Se₃ by over half."], "caution": "Some of these results are doubtful; see the notes after them.", "structure": {"cell": {"a": 13.681, "b": 12.244, "c": 7.869, "beta": 123.3}, "sites": [["In", "4e", 0, 0.1503, 0.25], ["As", "8f", 0.1968, 0.4039, 0.4884], ["Se", "8f", 0.0636, 0.4476, 0.9856], ["Se", "8f", 0.1388, 0.2501, 0.5955], ["Se", "8f", 0.1415, 0.0445, 0.1855]], "relaxed_in": "r²SCAN+rVV10", "starting_structure": "a calculated one from the Alexandria database"}, "values": {"sites": {"In": {"Vzz_1e21_V_per_m2": 5.58, "asymmetry": 0.47, "isotope": "115In", "quadrupole_coupling_size_MHz": 104, "highest_NQR_line_MHz": 17.0}, "As": {"Vzz_1e21_V_per_m2": -14.6, "asymmetry": 0.93, "Vzz_axis": "at 50° to its shortest bond (to Se)", "isotope": "75As", "quadrupole_coupling_size_MHz": 110, "highest_NQR_line_MHz": 62.4}, "Se1": {"Vzz_1e21_V_per_m2": 34.2, "asymmetry": 0.37}, "Se2": {"Vzz_1e21_V_per_m2": 29.6, "asymmetry": 0.91}, "Se3": {"Vzz_1e21_V_per_m2": -38.3, "asymmetry": 0.9}}}, "ground_state": {"method": "r²SCAN+rVV10", "program": "dft", "energy_above_hull_meV_per_atom": 109, "magnetic_order": "none"}, "notes_on_the_results": {"notes": ["By Löwdin's projections, As's p orbital along the axis of Vzz holds 1.09 electrons, and the two across it 0.88 each on average. These counts move charge from anions to cations, so they compare only between sites with like neighbours, and to about 0.03 electron. In our tests such counts followed large changes of a gradient, but not always those of about 10%.", "Where the asymmetry is near 1, Vzz's sign and axis say little.", "The remaining notes are on the crystal's structure and ground state.", "The crystal's relaxation moved far from the starting structure.", "The ground state's bands, in r²SCAN+rVV10, touch or overlap only slightly, and that functional can close a real gap."]}, "run_times": {"this_property": ["r²SCAN+rVV10 single point with electric field gradients (18 atoms, 75 k-points): 21 s on 16 vCPUs (AMD EPYC).", "r²SCAN+rVV10 single point (18 atoms, 75 k-points): 24 s on 16 vCPUs (AMD EPYC).", "Together these used 12 vCPU-minutes."]}}